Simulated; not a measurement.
{"formula": "YSc2", "space_group": "R-3m", "property": "orbital make-up of the electronic states", "method": {"name": "r²SCAN, with Löwdin's projections of the states", "program": "our DFT code", "known_error": "In our tests on 61 crystals, our DFT code and VASP agreed within 0.05 eV on a centre and 1 point on a share nine times in ten, but another choice of orbitals often changes a share by 10 to 60% of itself, and typically moves a centre by 0.1 eV, or by 0.3 for an early metal's d and 0.7 for a metal's p."}, "notes": ["Our DFT code projects the states on free atoms' orbitals, made orthogonal by Löwdin's method, and our own script averages over energy, so counts and shares are approximate.", "A shell's centre is the mean energy of the middle 80% of its filled states, over all its element's atoms, and its marks are the means around their 10% and 90% points. Its count includes its share of the bonds, so a formally empty shell has one too.", "Energies are from the Fermi level, and states are counted down to −17 eV. A shell may have gaps between its marks, so its centre is a mean and needn't be a level. Weight in a distant band can pull a mark far out, and the centre too.", "Densities of states are of both spins, and are converged to about 5%, except beside narrow peaks and in dips. Those at the Fermi level are averaged over about 0.1 eV, so beside a steep edge they take in its tail.", "The rest of the states lies in shells that aren't named, such as most elements' outer s, or in no orbital, as between the atoms. Most metals' empty p shells aren't projected on, so their neighbours' counts and shares take in part of that weight.", "The d shells of Y and Sc are wide enough to take in part of the neighbours' states, so their weight in the filled states and at the Fermi level can be too high.", "The remaining notes are on the crystal's structure and ground state.", "r²SCAN can give a metal moments that are too large, or that the real one lacks, and can choose the wrong order."], "values": {"filled_shells": {"Y 4d": {"electrons_per_atom": 2.3, "centre_eV": -1.05, "lower_mark_eV": -2.1, "upper_mark_eV": -0.3}, "Sc 3d": {"electrons_per_atom": 1.8, "centre_eV": -0.85, "lower_mark_eV": -1.9, "upper_mark_eV": -0.2}}, "states_at_the_fermi_level_per_eV_per_atom": 0.81, "mean_states_per_eV_per_atom_in_ranges_from_the_fermi_level": {"−1.5 to 0 eV": 1.19, "−0.3 to 0 eV": 1.17, "0 to 0.3 eV": 0.75, "0 to 1.5 eV": 1.61}, "shares_at_the_fermi_level_percent": {"Sc 3d": 57, "Y 4d": 28, "the rest": 15}, "states_at_the_fermi_level_per_eV_per_atom_of_its_element": {"Y 4d": 0.69, "Sc 3d": 0.69}}, "structure": {"cell": {"a": 3.406, "c": 24.692}, "sites": [["Y", "3a", 0, 0, 0], ["Sc", "6c", 0, 0, 0.2197]], "relaxed_in": "r²SCAN", "starting_structure": "a calculated one, made by putting other elements into a structure from the Materials Project or the Crystallography Open Database and relaxing it with the learned potential PET-OMat"}, "ground_state": {"method": "r²SCAN", "program": "our DFT code", "energy_above_hull_meV_per_atom": 59, "magnetic_order": "antiferromagnetic"}, "notes_on_the_results": {"notes": ["Within 1.5 eV of the Fermi level the density of states, per eV and atom and averaged over about 0.1 eV, is highest (2.28) at +1.15 eV. Within 1.5 eV of the Fermi level it is lowest (0.74) at +0.15 eV.", "The remaining notes are on the crystal's structure and ground state.", "Another structure of this formula, one from Alexandria in space group C2/m, lies 20 meV per atom below the crystal."]}, "run_times": {"this_property": ["Our DFT code, r²SCAN single point with density of states (3 atoms, 12×12×12 k-mesh, 22×22×22 k-mesh for the density of states, spin-polarised): 70 s on 16 vCPUs (AMD EPYC)."]}}